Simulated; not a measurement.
{"formula": "La3IrSi2", "space_group": "Pnma", "property": "electric field gradients and quadrupole couplings", "method": {"name": "r²SCAN", "program": "dft", "known_error": "These runs use's own PAW data, which differ from the ground state's."}, "notes": ["The gradients are for atoms at rest. Vzz is the tensor's principal value of largest size. A coupling is the size of eQVzz/h, for the isotope's tabulated quadrupole moment Q (Stone, IAEA, INDC(NDS)-0833, 2021). A site's number counts its element's sites in the structure's order.", "Spin–orbit coupling is left out, which can move the gradients at and beside Ir. In our tests it moved some heavy elements' by next to nothing, and Bi's in Bi₂Se₃ by over half."], "caution": "Some of these results are doubtful; see the notes after them.", "structure": {"cell": {"a": 12.2, "b": 4.387, "c": 11.731}, "sites": [["La", "4c", 0.0588, 0.25, 0.1222], ["La", "4c", 0.2162, 0.25, 0.7996], ["La", "4c", 0.3829, 0.25, 0.0556], ["Ir", "4c", 0.1275, 0.25, 0.3594], ["Si", "4c", 0.2974, 0.25, 0.4907], ["Si", "4c", 0.4717, 0.25, 0.8143]], "relaxed_in": "r²SCAN", "starting_structure": "a calculated one from the Alexandria database"}, "values": {"sites": {"La1": {"Vzz_1e21_V_per_m2": 8.73, "asymmetry": 0.74, "isotope": "139La", "quadrupole_coupling_size_MHz": 43.5, "highest_NQR_line_MHz": 8.78}, "La2": {"Vzz_1e21_V_per_m2": -12.4, "asymmetry": 0.27, "isotope": "139La", "quadrupole_coupling_size_MHz": 61.6, "highest_NQR_line_MHz": 13.1}, "La3": {"Vzz_1e21_V_per_m2": 21.1, "asymmetry": 0.14, "isotope": "139La", "quadrupole_coupling_size_MHz": 105, "highest_NQR_line_MHz": 22.5}, "Ir": {"Vzz_1e21_V_per_m2": 54.1, "asymmetry": 0.25, "Vzz_axis": "at 87° to its shortest bond (to Si)", "isotope": "191Ir", "quadrupole_coupling_size_MHz": 1067, "highest_NQR_line_MHz": 539}, "Si1": {"Vzz_1e21_V_per_m2": -1.54, "asymmetry": 0.89}, "Si2": {"Vzz_1e21_V_per_m2": 1.01, "asymmetry": 0.52}}}, "ground_state": {"method": "r²SCAN", "program": "dft", "energy_above_hull_meV_per_atom": 21, "magnetic_order": "none"}, "notes_on_the_results": {"notes": ["By Löwdin's projections in the DFT code, Ir's d orbitals hold 8.02 electrons, and dxy + dx²−y² − (dxz + dyz)/2 − dz² is −0.08, with z along the axis of Vzz. These counts move charge from anions to cations, so they compare only between sites with like neighbours, and to about 0.03 electron. A positive imbalance makes Vzz more positive, but uneven p orbitals, which aren't counted, often outweigh it.", "The gradient at Ir is less sure than the known error says.", "At La1, La2, La3, Si1 and Si2, a coarser mesh of k-points may change the gradient by up to a quarter, or by 0.04 × 10²¹ V/m² where it is small.", "Where the asymmetry is near 1, Vzz's sign and axis say little."]}, "run_times": {"this_property": ["r²SCAN single point with electric field gradients (24 atoms, 320 k-points): 5.1 min on 4 vCPUs (Intel Xeon).", "r²SCAN single point with electric field gradients on a coarser k-mesh as a check (24 atoms, 144 k-points): 1.9 min on 4 vCPUs (Intel Xeon).", "r²SCAN single point (24 atoms, 144 k-points): 32 s on 16 vCPUs (AMD EPYC).", "Together these used 36 vCPU-minutes."]}}